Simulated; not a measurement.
{"material": "amorphous Zr₅₀Ti₃₆Bi₁₄ oxide", "nominal_atomic_percent": {"Bi": 4.78, "O": 65.87, "Ti": 12.29, "Zr": 17.06}, "how_its_cells_were_made": "The learned potential PET-MAD-S 1.6 cooled 6 melts of about 99 atoms (starting temperature 3800 to 4300 K) at 84 to 94 K/ps, with its pressure corrected to DFT's, to 45% of their starting temperature, and then to 300 K in a few ps. VASP, in r²SCAN+rVV10 without spin, then relaxed each glass's atoms and volume at 0 K. Springs kept the hot anions from pairing. So fast a quench leaves more disorder than a real glass has, and the composition may really crystallise or unmix.", "cell": "Number 4 of 6. One cell's values scatter about the glass's.", "atoms_in_the_cell": {"Bi": 4, "O": 64, "Ti": 12, "Zr": 17}, "structure": {"method": "A learned potential's quench, last relaxed in r²SCAN+rVV10 by our DFT code.", "cubic_cell_side_angstrom": 10.726, "positions_angstrom": {"Bi": [[10.49, 9.3, 0.78], [5.66, 8.69, 3.1], [8.61, 0.63, 4.5], [3.08, 7.04, 6.68]], "O": [[5.63, 1.9, 5.41], [0.87, 6.13, 2.57], [2.41, 0.77, 3.34], [1.49, 5.38, 9.36], [1.64, 5.31, 6.26], [7.36, 5.03, 5.93], [5.19, 6.68, 5.1], [4.09, 4.31, 6.07], [5.8, 1.06, 10.41], [2.16, 0.71, 8.4], [9.46, 8.21, 2.29], [10.05, 10.11, 7.65], [5.04, 6.78, 2.19], [10.64, 7.27, 0.1], [3.06, 5.68, 3.87], [9.83, 9.48, 5.03], [9.78, 4.34, 5.6], [3.22, 5.04, 1.27], [3.77, 1.5, 1.08], [7.04, 2.47, 8.09], [10.6, 1.32, 5.32], [9.19, 6.07, 3.81], [6.77, 7.47, 7.45], [4.69, 0.87, 7.95], [10.13, 4.39, 0.33], [1.44, 3.41, 4.53], [5.05, 9.31, 1.02], [0.35, 7.37, 5.05], [7.78, 2.63, 0.38], [1.03, 2.71, 2.14], [7.74, 5.86, 1.39], [8.13, 2.46, 5.62], [5.67, 5.61, 10.4], [1.6, 8.97, 1.73], [7.36, 4.9, 8.66], [8.44, 7.25, 9.49], [3.56, 8.65, 3.15], [7.25, 10.48, 6.87], [1.26, 7.7, 7.76], [3.1, 7.2, 0.15], [5.51, 3.57, 1.13], [8.25, 10.04, 9.82], [7.67, 7.99, 4.73], [4.14, 3.06, 3.53], [3.7, 9.02, 7.83], [7.3, 10.66, 1.6], [4.33, 10.31, 5.45], [2.83, 1.65, 5.87], [9.86, 2.32, 8.06], [10.08, 0.98, 2.83], [4.51, 3.39, 9.23], [1.55, 3.03, 7.69], [3.12, 10.2, 10.41], [7.66, 2.32, 3.01], [10.61, 1.82, 10.57], [1.58, 9.99, 6.31], [6.29, 4.75, 3.48], [5.02, 0.38, 3.01], [4.04, 6.51, 8.51], [9.69, 4.02, 2.84], [9.51, 7.69, 7.28], [6.12, 8.53, 9.62], [2.35, 3.12, 10.39], [9.94, 4.86, 8.35]], "Ti": [[3.27, 10.56, 6.94], [2.38, 3.56, 6.19], [6.84, 6.75, 5.78], [4.17, 1.21, 4.56], [6.23, 1.26, 6.99], [4.56, 4.86, 4.41], [9.44, 7.92, 4.1], [6.05, 5.38, 1.63], [6.83, 6.62, 9.17], [0.9, 1.7, 3.74], [0.19, 8.74, 6.46], [6.66, 10.17, 0.0]], "Zr": [[3.37, 5.12, 9.94], [6.44, 3.48, 9.83], [0.45, 5.3, 4.55], [8.61, 3.76, 7.25], [2.91, 3.16, 1.85], [0.47, 1.04, 7.27], [3.58, 1.51, 9.68], [2.72, 6.95, 2.17], [8.19, 9.12, 8.06], [0.42, 3.45, 9.46], [3.25, 10.27, 1.79], [9.78, 5.91, 1.63], [10.58, 6.65, 8.84], [6.15, 1.73, 1.81], [9.58, 2.51, 1.35], [8.14, 4.02, 4.19], [4.08, 8.49, 9.76]]}}, "density": {"method": "The volume that VASP's r²SCAN+rVV10 gave after the learned potential's quench.", "known_error": "It was 4% from the measured density (root mean square) in 45 oxide glasses and dense films.", "g_per_cm3": 5.36}, "thermal_conductivity": {"method": "Calculated by the harmonic theory of Allen and Feldman, in r²SCAN+rVV10 without spin, by our plane-wave PAW DFT code. That relaxed the cell's atoms again at its volume, to 0.003 eV/Å, and found its force constants by perturbation theory, at 500 eV and Γ. They were interpolated to 4×4×4 wavevectors, with the long-ranged forces of the Born charges. A mode's diffusivity sums its couplings to the others by the heat flux, and we gave that sum's delta function a Gaussian's standard deviation of 1.2 meV, which is four spacings of the lower half of the modes. The modes have Bose–Einstein statistics, and the structure is frozen at every temperature. Anharmonicity, the long free paths of sound waves, any electrons' heat and a film's interfaces are left out.", "known_error": "It usually reads low, and it failed its check on films. For about 55 bulk oxide glasses at room temperature, it gave a median 0.8 of the measured value, and 0.65 to 1.1 for eight in ten. About a quarter of those were measured as diffusivities, which we multiplied by our own heat capacities. For 19 oxide and nitride films the median was 0.8 too, but that range was 0.5 to 1.6, and it predicted the changes between one laboratory's films no better than assuming none. In–Zn and In–Ga–Zn oxides read 0.45 to 0.75, and no oxide of Hf or Zr could be checked. Other temperatures are nearly unchecked, and the cold values can be much lower still, as Si₃N₄'s was at 100 K.", "at_300_k_w_per_m_k": 0.913, "along_x_y_and_z_at_300_k_w_per_m_k": [0.917, 0.907, 0.915], "by_temperature_w_per_m_k": {"100 K": 0.41, "150 K": 0.6, "200 K": 0.74, "250 K": 0.841, "300 K": 0.913, "400 K": 1.0, "500 K": 1.05, "600 K": 1.08}}, "dielectric_response": {"method": "Perturbation theory in r²SCAN+rVV10 by our DFT code, on a shifted 2×2×2 mesh, with the ions' part from the harmonic modes at Γ. One soft mode can dominate that part in a cell.", "known_error": "These weren't themselves checked against measurements. In 356 oxide cells both constants were a median 2% above those of a method in VASP, whose static constant erred by about 25% against measured oxides. That one was 1.6 to 1.8 times too high for five of nine films with much La or Zr, and only 0.4 to 0.6 of the four highest measured constants, those of Nb₂O₅, SrTa₂O₆, LaLuO₃ and a bismuth borate.", "electronic_dielectric_constant": 4.92, "static_dielectric_constant": 24.1, "mean_born_charges_e": {"Bi": 4.3, "O": -2.58, "Ti": 4.84, "Zr": 5.28}}, "run_times": ["r²SCAN+rVV10 relaxation, perturbation theory with a field and Allen–Feldman sums in our DFT code (97 atoms): 512 s on 16 vCPUs (AMD EPYC)."]}